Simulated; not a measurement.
{"formula": "La3AgO6", "space_group": "P2/m", "property": "elastic stiffness", "method": {"name": "r²SCAN, from the stresses under strains of about 1% with the atoms relaxed, at 0 K", "program": "dft", "known_error": "In our tests of r²SCAN on semiconductors and insulators without moments, the bulk modulus was typically 6% from the measured one (167 crystals), and the shear modulus 4%, mostly too high (57)."}, "notes": ["The constants are the independent ones, in Voigt's notation, with x along a and y in the plane of a and b.", "The first three moduli are a polycrystal's, as Hill's means of Reuss's and Voigt's bounds, and they give the sound speeds and the Debye temperature. The hydrostatic bulk modulus is a single crystal's, in the limit of zero pressure. The minimum conductivity is Cahill's estimate of what vibrations alone would carry in the same solid fully disordered, at high temperature, and isn't the crystal's.", "An elastically stable crystal can still have unstable vibrations.", "The remaining notes are on the crystal's structure and ground state.", "In our tests on oxides and fluorides of Cu or Ag that is beyond divalent, the gap in r²SCAN was typically 45 to 65% narrower than HSE06's, which may itself be too wide."], "caution": "Some of these results are doubtful; see the notes after them.", "values": {"bulk_modulus_GPa": 120, "shear_modulus_GPa": 43.0, "young_modulus_GPa": 115, "poisson_ratio": 0.34, "elastically_stable": true, "elastic_constants_GPa": {"C11": 196, "C12": 92.9, "C13": 101, "C22": 279, "C23": 55.6, "C33": 158, "C44": 14.5, "C55": 72.5, "C66": 48.7, "C15": -12.0, "C25": -10.4, "C35": -30.5, "C46": -6.7}, "density_g_per_cm3": 6.65, "hydrostatic_bulk_modulus_GPa": 113, "bulk_modulus_bounds_GPa": [113, 126], "shear_modulus_bounds_GPa": [33.2, 52.8], "universal_anisotropy_index": 3.0, "bulk_over_shear_modulus": 2.78, "young_moduli_along_x_y_z_GPa": [118, 234, 98.0], "linear_compressibilities_along_x_y_z_per_TPa": [1.67, 2.13, 5.02], "longitudinal_sound_speed_km_per_s": 5.16, "transverse_sound_speed_km_per_s": 2.54, "mean_sound_speed_km_per_s": 2.85, "debye_temperature_K": 341, "minimum_lattice_thermal_conductivity_W_per_m_K": 0.92}, "structure": {"cell": {"a": 3.979, "b": 5.754, "c": 6.978, "beta": 104.16}, "sites": [["Ag", "1a", 0, 0, 0], ["La", "1c", 0, 0, 0.5], ["La", "2n", 0.3854, 0.5, 0.2258], ["O", "2l", 0.5, 0.2538, 0.5], ["O", "4o", 0.1375, 0.2487, 0.8332]], "relaxed_in": "r²SCAN", "starting_structure": "a calculated one, made by putting other elements into a structure from the Materials Project or the Crystallography Open Database and relaxing it with the learned potential PET-OMat"}, "ground_state": {"method": "r²SCAN", "program": "dft", "energy_above_hull_meV_per_atom": 0, "magnetic_order": "none"}, "notes_on_the_results": {"notes": ["The crystal is so anisotropic that its polycrystal's shear modulus, and what follows from that, is only a rough guide.", "The remaining notes are on the crystal's structure and ground state.", "The crystal's relaxation began in space group P-1 with 10 atoms in the primitive cell, and ended within 0.03 Å of the higher symmetry of space group P2/m."]}, "run_times": {"this_property": ["r²SCAN relaxation in a fixed cell for the elastic constants, 13 runs (10 atoms, 128 k-points): from 10 s (1 step) to 20 s (5 steps) on 16 vCPUs (AMD EPYC), summing to 3.5 min."]}}